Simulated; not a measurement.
{"formula": "KTlPuBr6", "space_group": "P-31c", "property": "Bader charges", "method": {"name": "r²SCAN+U (U = 1 eV on Pu), with Bader's analysis of the density", "program": "our DFT code", "known_error": "In our tests on over 100 crystals, our DFT code's and VASP's mean charges of an element differed by 0.01 e in the median, and by about 0.3 e at most, in perchlorates, where our DFT code's match a calculation with all the electrons."}, "notes": ["A Bader charge is not an oxidation state: in a salt it's usually smaller, and in an alloy it also counts how the atoms share the space.", "Our own script averages the atoms' charges, and gives any maximum of the density on a bond between two like atoms of a non-metal or metalloid to those atoms.", "The values leave out spin–orbit coupling.", "The remaining notes are on the crystal's structure and ground state.", "r²SCAN+U can choose the wrong magnetic order, or give one to a crystal that really has none."], "caution": "The crystal's structure or ground state is in some doubt; see the notes after the results.", "values": {"mean_charges_e": {"K": 0.86, "Tl": 0.75, "Pu": 2.11, "Br": -0.62}, "mean_basin_volumes_Å3": {"K": 22.7, "Tl": 34.6, "Pu": 19.3, "Br": 43.3}}, "structure": {"cell": {"a": 7.922, "c": 13.26}, "sites": [["K", "2c", "1/3", "2/3", 0.25], ["Tl", "2b", 0, 0, 0], ["Pu", "2d", "2/3", "1/3", 0.25], ["Br", "12i", 0.05, 0.3858, 0.6264]], "relaxed_in": "r²SCAN+U (U = 1 eV on Pu)", "starting_structure": "a calculated one from the Alexandria database"}, "ground_state": {"method": "r²SCAN+U", "program": "our DFT code", "energy_above_hull_meV_per_atom": 41, "magnetic_order": "ferromagnetic", "kind_of_order_is_decided_in_this_method": false}, "notes_on_the_results": {"notes": ["The basins leave out 7% of the cell, where the density is under 0.001 electrons per bohr³.", "The remaining notes are on the crystal's structure and ground state.", "The ground state's moments on plutonium are the spins alone, without the orbital moments that spin–orbit coupling brings. The real moments on plutonium, and their order, may be quite different, or they may vanish.", "The magnetic order is undecided, since the lowest states are too close to rank with confidence. The spins lie 7.9 Å or more apart and hardly couple, so they would be paramagnetic at all but the lowest temperatures."]}, "run_times": {"this_property": ["Our DFT code, r²SCAN+U single point with Bader charges (18 atoms, 100 k-points, spin-polarised): 58 s on 16 vCPUs (Intel Xeon)."]}}